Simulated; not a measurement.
{"material": "amorphous SiO₂/largely crystalline HfO₂ with an oxide layer of 50% Eu and 50% La", "family": "dipole layers between amorphous silica and largely crystalline hafnia", "design": {"dopant": "La", "codopant": "Eu", "share": 50}, "added_cations_1e14_per_cm2": {"Eu": 3.63, "La": 3.63}, "method": "Learned potentials made this structure. NEP89 quenched the two films, and PET-MAD relaxed them, and then, with every mass set to 25 u, melted the middle of the stack at 5000 K, held it at 3200 K for 4.5 ps, cooled it to 1400 K in 9 ps and then to 100 K, and relaxed it. r²SCAN in VASP at 420 eV (PAW, Γ point, dipole correction) then relaxed it for up to 12 steps, towards 0.12 eV/Å. Atoms tagged 0 stayed where the potentials put them, and those tagged 2 moved as one body. A threshold shift is the vacuum step of a blank, which is the same stack with a layer of HfO₂, less this stack's. The learned potential is poor for open 4f shells, so it melted Y in place of Eu, and only the DFT relaxation tells the two apart. There Eu is trivalent, with its 4f electrons held in the core, so their levels are left out of the gap. Our DFT code has no PAW file of Eu, Gd or Yb with 4f in the core, so VASP calculated these cells. The undoped ones are our DFT code's.", "check_against_measurements": "This method missed its check: for six elements, differences between mean shifts were 0.32 V off, where 0.25 was allowed and predicting no change gives 0.44. That supports a large change's direction, and not its size. The other quantities are unchecked. No measured shift was compared for Eu.", "limits": "There is no silicon channel, gate metal or fixed charge, and the layer was put at the interface by hand. The potentials have no explicit long-range electrostatics. PET-MAD's energies favour large dipoles more than r²SCAN's do, so it probably exaggerates differences between layers. The slab's free faces can set its gap. The melt's height is fixed by an assumed volume for each oxide, which the added thickness mostly repeats.", "note": "This is one small glass. Its step scatters from glass to glass by 0.6 to 1.2 V, depending on the layer, so only the mean of many is a prediction. A state's shares are of its weight inside VASP's PAW spheres, and another division would give other shares.", "zero_of_the_shifts": "The blank only adds HfO₂ to HfO₂, which should shift nothing, yet its vacuum step lies 0.26 ± 0.05 V from that of the stack with no layer, for an unknown cause. So the zero of these shifts is unsure by about that much, and those from the blank were mostly more negative than the measured ones.", "threshold_shift_of_all_cells_V": {"mean": -0.536, "standard_error": 0.068, "cells": 127, "mean_from_the_stack_with_no_layer": -0.275}, "r2SCAN": {"vacuum_step_hafnia_less_silica_eV": -1.812, "slab_gap_eV": 3.435, "highest_filled_state_shares": {"O": 0.89, "Si": 0.0, "Hf": 0.0, "Eu": 0.07, "La": 0.03}, "lowest_empty_state_shares": {"O": 0.13, "Si": 0.0, "Hf": 0.87, "Eu": 0.0, "La": 0.0}, "threshold_shift_V": 0.189, "largest_force_left_eV_per_angstrom": 0.61, "dopants": {"Eu": {"effective_coordination_number": 5.25, "oxygen_bond_angstrom": 2.318, "share_of_its_oxygens_on_Si": 0.35, "share_of_its_oxygens_on_Hf": 0.5}, "La": {"effective_coordination_number": 4.93, "oxygen_bond_angstrom": 2.424, "share_of_its_oxygens_on_Si": 0.37, "share_of_its_oxygens_on_Hf": 0.53}}, "Si_O_Si_bridges": 44, "oxygens_on_one_Si": 8, "O_O_bonds": 0}, "structure_from_the_learned_potentials": {"cell_angstrom": [10.5, 10.5, 29.0], "elements": "O Si O Si O O O Si Si Si Si O O O O O O O Si O O O O O O O O Si Si O O O Si Si Si Si O O O O O Si O Si Si O O Si O O O Si Si Si O O Si O O O O O O O O O O Si Si O O Si O O O O Hf O Hf O Hf O O O O O O O Hf O O O O Hf O Hf Hf Hf Hf Hf O O O O O O O O Hf Hf O O O O O O O O Hf Hf O O Hf O Hf O O Hf O Hf O Hf O O Hf O Hf O Hf Hf O Hf O O Eu O La O Eu O O O O O O O O O La La Eu La O Eu", "tags": "11100011011101111000110011011101001011001111000111100000000100000100000112211211111112122112122122112222121111211122211212222222211211212212112211111111111111111111", "positions_angstrom": [[6.464, 5.879, 13.922], [3.453, 1.335, 12.222], [6.463, 2.412, 9.836], [8.991, 2.382, 6.235], [5.299, 9.043, 7.134], [9.316, 6.219, 5.149], [3.237, 2.585, 13.299], [8.883, 1.841, 11.363], [4.609, 7.704, 7.717], [1.802, 5.682, 11.012], [6.152, 2.32, 11.447], [1.826, 9.888, 9.906], [9.418, 9.768, 7.496], [9.119, 3.449, 11.452], [6.93, 5.601, 9.505], [2.771, 5.393, 12.241], [4.37, 5.103, 9.474], [3.86, 3.095, 8.022], [1.38, 1.75, 6.594], [6.755, 5.609, 5.141], [0.347, 5.337, 11.794], [4.909, 7.583, 9.306], [10.026, 8.776, 5.148], [5.055, 3.831, 5.882], [5.879, 3.75, 12.011], [8.744, 1.285, 9.842], [8.08, 2.36, 7.589], [5.481, 6.172, 9.944], [9.334, 5.04, 11.273], [0.545, 9.101, 12.23], [10.437, 7.407, 7.347], [7.484, 1.587, 12.173], [5.292, 5.45, 5.815], [2.692, 6.386, 6.166], [2.56, 0.726, 9.343], [8.342, 5.941, 8.775], [5.635, 6.454, 11.551], [9.507, 5.393, 9.703], [0.071, 2.704, 6.507], [8.96, 0.892, 5.53], [1.963, 4.665, 9.715], [10.379, 10.316, 13.128], [1.747, 7.277, 10.635], [1.016, 8.74, 10.704], [9.948, 10.167, 5.998], [8.339, 5.241, 7.334], [8.464, 3.611, 5.316], [7.474, 1.581, 8.867], [10.007, 0.971, 12.044], [9.154, 9.857, 14.13], [5.073, 1.208, 11.889], [4.161, 2.634, 6.5], [5.199, 0.071, 7.649], [8.218, 5.172, 5.715], [0.951, 0.298, 5.996], [2.693, 2.35, 5.828], [10.4, 7.28, 5.716], [2.547, 5.174, 7.259], [3.906, 0.121, 8.627], [10.17, 8.6, 9.814], [8.208, 7.57, 8.616], [5.4, 6.366, 7.182], [3.919, 6.022, 5.132], [6.625, 0.3, 8.357], [1.715, 1.569, 8.157], [2.816, 1.631, 10.683], [4.995, 1.237, 6.523], [9.597, 8.398, 8.346], [3.162, 4.442, 8.587], [3.12, 7.67, 7.06], [1.366, 6.71, 5.314], [6.892, 6.724, 12.619], [5.551, 3.482, 15.024], [2.018, 9.626, 23.864], [2.019, 6.128, 23.868], [0.703, 4.186, 18.116], [4.488, 4.278, 19.49], [2.016, 2.625, 23.864], [6.588, 9.582, 18.092], [0.439, 6.166, 20.272], [4.323, 1.011, 19.734], [6.247, 4.363, 18.165], [5.723, 2.552, 20.148], [5.672, 6.102, 20.188], [7.35, 9.443, 16.288], [4.423, 4.378, 21.855], [7.967, 6.361, 16.629], [9.672, 4.384, 21.854], [3.168, 7.876, 23.44], [5.228, 9.608, 20.07], [0.056, 9.649, 20.068], [9.676, 7.876, 21.855], [2.677, 8.39, 18.703], [3.165, 0.876, 23.437], [6.943, 0.878, 22.051], [1.218, 9.65, 18.239], [0.582, 9.626, 22.335], [5.833, 6.128, 22.339], [4.244, 7.646, 19.67], [9.596, 7.646, 19.742], [9.669, 0.882, 21.852], [1.698, 4.378, 22.05], [9.709, 9.63, 23.803], [9.707, 2.63, 23.804], [10.452, 7.926, 17.993], [9.71, 6.128, 23.81], [0.164, 1.093, 18.096], [1.823, 2.178, 16.234], [3.84, 2.668, 15.604], [10.035, 4.408, 19.681], [6.947, 4.379, 22.049], [2.655, 0.584, 18.7], [3.16, 2.79, 19.965], [7.796, 8.213, 19.044], [4.419, 0.877, 21.854], [7.27, 6.127, 23.868], [4.46, 9.629, 23.812], [7.883, 0.46, 18.954], [7.0, 2.377, 18.303], [8.414, 0.878, 23.436], [3.36, 8.045, 15.462], [4.46, 6.125, 23.808], [8.419, 7.877, 23.439], [1.702, 7.877, 22.048], [3.165, 4.375, 23.438], [7.266, 2.63, 23.866], [6.95, 7.876, 22.05], [5.829, 2.629, 22.338], [7.268, 9.626, 23.865], [9.564, 1.101, 19.772], [3.417, 5.872, 18.995], [5.83, 9.626, 22.339], [0.485, 2.594, 20.237], [5.465, 7.776, 18.053], [0.58, 2.628, 22.335], [7.987, 2.285, 16.628], [8.417, 4.378, 23.438], [1.694, 0.877, 22.048], [1.889, 2.567, 18.291], [0.582, 6.129, 22.339], [8.58, 5.823, 19.427], [6.969, 6.314, 18.332], [4.425, 7.883, 21.857], [4.456, 2.627, 23.807], [2.708, 9.991, 14.862], [3.068, 4.67, 15.142], [7.677, 4.304, 15.296], [3.778, 3.272, 17.631], [9.53, 7.993, 15.925], [3.13, 10.381, 12.787], [0.41, 6.467, 15.292], [6.989, 8.286, 12.969], [8.57, 2.912, 19.466], [8.299, 5.999, 12.064], [5.531, 0.893, 18.079], [0.829, 9.626, 16.311], [9.752, 3.302, 14.743], [4.455, 0.764, 15.31], [1.056, 4.503, 14.067], [2.447, 6.576, 16.672], [10.211, 1.458, 15.822], [6.606, 10.146, 14.146], [0.869, 0.598, 14.118], [4.583, 4.779, 13.332]]}, "structure_after_r2SCAN": {"cell_angstrom": [10.5, 10.5, 29.0], "elements": "O Si O Si O O O Si Si Si Si O O O O O O O Si O O O O O O O O Si Si O O O Si Si Si Si O O O O O Si O Si Si O O Si O O O Si Si Si O O Si O O O O O O O O O O Si Si O O Si O O O O Hf O Hf O Hf O O O O O O O Hf O O O O Hf O Hf Hf Hf Hf Hf O O O O O O O O Hf Hf O O O O O O O O Hf Hf O O Hf O Hf O O Hf O Hf O Hf O O Hf O Hf O Hf Hf O Hf O O Eu O La O Eu O O O O O O O O O La La Eu La O Eu", "tags": "11100011011101111000110011011101001011001111000111100000000100000100000112211211111112122112122122112222121111211122211212222222211211212212112211111111111111111111", "positions_angstrom": [[6.731, 5.862, 13.939], [3.628, 1.024, 11.992], [6.633, 2.511, 9.874], [8.991, 2.382, 6.235], [5.299, 9.043, 7.134], [9.316, 6.219, 5.149], [3.295, 2.105, 13.187], [9.052, 1.708, 11.282], [4.609, 7.704, 7.717], [1.919, 5.557, 10.948], [6.297, 2.377, 11.484], [1.816, 9.765, 9.707], [9.418, 9.768, 7.496], [9.404, 3.307, 11.364], [6.926, 5.591, 9.484], [2.925, 5.142, 12.101], [4.343, 5.136, 9.487], [3.86, 3.095, 8.022], [1.38, 1.75, 6.594], [6.755, 5.609, 5.141], [0.473, 5.289, 11.729], [4.932, 7.582, 9.308], [10.026, 8.776, 5.148], [5.055, 3.831, 5.882], [6.04, 3.738, 12.224], [8.782, 1.166, 9.782], [8.08, 2.36, 7.589], [5.496, 6.174, 9.96], [9.491, 4.919, 11.187], [0.759, 8.82, 12.094], [10.437, 7.407, 7.347], [7.667, 1.594, 12.168], [5.292, 5.45, 5.815], [2.692, 6.386, 6.166], [2.531, 0.656, 9.274], [8.342, 5.941, 8.775], [5.749, 6.429, 11.567], [9.534, 5.331, 9.635], [0.071, 2.704, 6.507], [8.96, 0.892, 5.53], [1.95, 4.517, 9.674], [10.67, 10.126, 12.876], [1.932, 7.124, 10.464], [1.157, 8.557, 10.532], [9.948, 10.167, 5.998], [8.339, 5.241, 7.334], [8.464, 3.611, 5.316], [7.5, 1.569, 8.864], [10.229, 0.792, 11.829], [9.477, 9.825, 13.955], [5.229, 1.18, 11.676], [4.161, 2.634, 6.5], [5.199, 0.071, 7.649], [8.218, 5.172, 5.715], [0.951, 0.298, 5.996], [2.693, 2.35, 5.828], [10.4, 7.28, 5.716], [2.547, 5.174, 7.259], [3.906, 0.121, 8.627], [10.221, 8.449, 9.801], [8.208, 7.57, 8.616], [5.4, 6.366, 7.182], [3.919, 6.022, 5.132], [6.625, 0.3, 8.357], [1.715, 1.569, 8.157], [2.796, 1.503, 10.63], [4.995, 1.237, 6.523], [9.597, 8.398, 8.346], [3.162, 4.442, 8.587], [3.12, 7.67, 7.06], [1.366, 6.71, 5.314], [7.086, 6.632, 12.569], [5.674, 3.12, 14.791], [2.463, 8.874, 23.372], [2.464, 5.376, 23.377], [1.159, 3.523, 17.721], [4.885, 3.522, 19.036], [2.461, 1.874, 23.373], [6.972, 8.831, 17.757], [0.869, 5.426, 19.796], [4.726, 0.286, 19.271], [6.643, 3.623, 17.752], [6.157, 1.801, 19.671], [6.087, 5.361, 19.732], [7.726, 8.746, 15.97], [4.868, 3.626, 21.363], [8.364, 5.554, 16.247], [10.117, 3.632, 21.362], [3.614, 7.125, 22.948], [5.661, 8.864, 19.612], [0.476, 8.894, 19.602], [10.121, 7.124, 21.364], [3.131, 7.68, 18.189], [3.61, 0.125, 22.946], [7.388, 0.127, 21.56], [1.648, 8.941, 17.789], [1.028, 8.874, 21.843], [6.278, 5.376, 21.848], [4.645, 6.879, 19.197], [10.038, 6.9, 19.287], [10.114, 0.131, 21.36], [2.143, 3.626, 21.558], [10.154, 8.878, 23.311], [10.152, 1.879, 23.313], [10.916, 7.166, 17.542], [10.156, 5.376, 23.319], [0.548, 0.288, 17.677], [2.137, 1.566, 15.941], [4.044, 2.048, 15.177], [10.423, 3.678, 19.216], [7.392, 3.628, 21.557], [3.044, -0.14, 18.282], [3.584, 2.033, 19.593], [8.256, 7.466, 18.572], [4.864, 0.126, 21.363], [7.715, 5.376, 23.376], [4.905, 8.877, 23.321], [8.252, -0.243, 18.523], [7.339, 1.635, 17.776], [8.859, 0.127, 22.945], [3.635, 6.95, 14.672], [4.905, 5.374, 23.316], [8.864, 7.125, 22.947], [2.148, 7.126, 21.557], [3.61, 3.624, 22.947], [7.712, 1.878, 23.374], [7.395, 7.125, 21.559], [6.274, 1.877, 21.847], [7.714, 8.875, 23.374], [9.935, 0.371, 19.303], [3.806, 5.128, 18.593], [6.276, 8.875, 21.848], [0.872, 1.854, 19.768], [5.892, 7.012, 17.625], [1.025, 1.876, 21.844], [8.028, 1.423, 15.956], [8.862, 3.627, 22.946], [2.139, 0.125, 21.556], [2.279, 1.843, 17.924], [1.027, 5.377, 21.847], [8.991, 5.099, 19.029], [7.377, 5.55, 17.926], [4.87, 7.132, 21.366], [4.902, 1.876, 23.315], [3.111, 9.116, 14.232], [3.139, 4.05, 15.007], [7.847, 3.715, 14.676], [4.165, 2.527, 17.285], [9.771, 7.26, 15.551], [3.425, 9.957, 12.25], [0.629, 5.726, 14.901], [7.327, 8.188, 12.817], [9.032, 2.182, 18.77], [8.42, 5.778, 12.022], [5.905, 0.126, 17.62], [1.374, 8.821, 15.846], [9.982, 2.736, 14.466], [4.738, 0.133, 14.821], [1.31, 3.729, 13.627], [2.526, 5.845, 16.346], [10.462, 0.828, 15.497], [7.041, 10.07, 14.123], [1.329, 0.215, 13.802], [4.652, 5.056, 13.557]]}, "run_times": ["melt and quench of 2 cells with the learned potential PET-MAD, 64 runs (164 atoms): 2,066 to 4,894 s each on 4 vCPUs (AMD EPYC, Intel Xeon).", "r²SCAN relaxation in VASP, 127 runs (164 atoms): 2,316 to 6,812 s each on 16 vCPUs (AMD EPYC, Intel Xeon).", "HSE06 single point in VASP, 4 runs (164 atoms): 1,960 to 2,099 s each on 16 vCPUs (AMD EPYC)."]}